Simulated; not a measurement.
{"material": "amorphous SiO₂/largely crystalline HfO₂ with an oxide layer of 75% Mo and 25% In", "family": "dipole layers between amorphous silica and largely crystalline hafnia", "design": {"dopant": "Mo", "codopant": "In", "share": 25}, "added_cations_1e14_per_cm2": {"In": 1.81, "Mo": 5.44}, "method": "Learned potentials made this structure. NEP89 quenched the two films, and PET-MAD relaxed them, and then, with every mass set to 25 u, melted the middle of the stack at 5000 K, held it at 3200 K for 4.5 ps, cooled it to 1400 K in 9 ps and then to 100 K, and relaxed it. r²SCAN at 500 eV (PAW, Γ point, dipole correction) then relaxed it for up to 12 steps, towards 0.12 eV/Å. Atoms tagged 0 stayed where the potentials put them, and those tagged 2 moved as one body. The undoped stacks' and crystalline oxides' values were calculated beforehand in the DFT code, with the same PAW files. A threshold shift is the vacuum step of a blank, which is the same stack with a layer of HfO₂, less this stack's.", "check_against_measurements": "This method missed its check: for six elements, differences between mean shifts were 0.32 V off, where 0.25 was allowed and predicting no change gives 0.44. That supports a large change's direction, and not its size. The other quantities are unchecked. No measured shift was compared for In. No measured shift was compared for Mo.", "limits": "There is no silicon channel, gate metal or fixed charge, and the layer was put at the interface by hand. The potentials have no explicit long-range electrostatics. PET-MAD's energies favour large dipoles more than r²SCAN's do, so it probably exaggerates differences between layers. The slab's free faces can set its gap. The melt's height is fixed by an assumed volume for each oxide, which the added thickness mostly repeats.", "note": "This is one small glass. Its step scatters from glass to glass by 0.6 to 1.2 V, depending on the layer, so only the mean of many is a prediction. A state's shares are as the DFT code divides it among the atoms, and another division would give other shares.", "zero_of_the_shifts": "The blank only adds HfO₂ to HfO₂, which should shift nothing, yet its vacuum step lies 0.26 ± 0.05 V from that of the stack with no layer, for an unknown cause. So the zero of these shifts is unsure by about that much, and those from the blank were mostly more negative than the measured ones.", "threshold_shift_of_all_cells_V": {"mean": -0.289, "standard_error": 0.073, "cells": 125, "mean_from_the_stack_with_no_layer": -0.028}, "r2SCAN": {"vacuum_step_hafnia_less_silica_eV": -0.3, "slab_gap_eV": 1.689, "highest_filled_state_shares": {"Si": 0.0, "O": 0.95, "Hf": 0.05, "Mo": 0.0, "In": 0.0}, "lowest_empty_state_shares": {"Si": 0.01, "O": 0.38, "Hf": 0.03, "Mo": 0.57, "In": 0.0}, "threshold_shift_V": -1.842, "largest_force_left_eV_per_angstrom": 0.934, "dopants": {"In": {"effective_coordination_number": 3.96, "oxygen_bond_angstrom": 2.072, "share_of_its_oxygens_on_Si": 0.38, "share_of_its_oxygens_on_Hf": 0.5}, "Mo": {"effective_coordination_number": 3.95, "oxygen_bond_angstrom": 1.79, "share_of_its_oxygens_on_Si": 0.2, "share_of_its_oxygens_on_Hf": 0.56}}, "Si_O_Si_bridges": 42, "oxygens_on_one_Si": 12, "O_O_bonds": 0}, "structure_from_the_learned_potentials": {"cell_angstrom": [10.5, 10.5, 30.0], "elements": "Si Si O O O Si O Si Si O O Si O O Si O O O O O O Si O O Si Si Si Si O O O Si O O O O Si O Si O O O O O Si O O O Si O O Si O Si O O Si O O O Si O Si O O O O O Si O Si O Hf O Hf O O O O O O O O O Hf Hf Hf Hf O O O O O O O Hf Hf Hf O O O O O Hf Hf O O O O Hf O Hf O O O Hf O Hf Hf O Hf O O Hf O O O O Hf Hf Hf O Hf O O O O O Hf O Hf O O O Mo O O O O O O O In O O In Mo O Mo O O Mo Mo O O O O Mo O O O O O", "tags": "11010011101110000100101101000010011000100000001101111100010111110011101111111111112121212122211211222122222122221212212212121221212111212111122211111111111111111111111111111", "positions_angstrom": [[9.92, 5.834, 11.85], [5.802, 7.562, 9.342], [6.332, 1.3, 5.005], [3.36, 4.991, 12.434], [5.314, 8.679, 8.213], [4.929, 1.329, 5.859], [5.639, 1.568, 12.286], [7.666, 4.196, 10.292], [2.556, 10.378, 10.598], [9.841, 3.925, 6.732], [6.221, 4.819, 10.502], [7.075, 1.928, 16.95], [2.148, 3.15, 10.952], [1.359, 10.039, 5.252], [8.41, 9.022, 7.199], [3.289, 8.158, 5.432], [5.456, 6.79, 6.228], [8.877, 5.054, 10.937], [3.045, 9.826, 7.445], [9.927, 9.384, 6.77], [4.506, 6.723, 9.842], [8.284, 3.799, 7.194], [1.515, 0.9, 9.938], [3.996, 1.958, 14.387], [10.483, 0.13, 5.897], [0.192, 8.704, 11.551], [7.74, 1.018, 5.78], [6.879, 6.454, 6.923], [4.402, 2.863, 5.939], [0.426, 1.409, 6.767], [10.201, 2.337, 11.327], [3.821, 6.833, 6.211], [3.861, 0.31, 5.169], [2.618, 5.27, 21.488], [9.079, 6.352, 13.154], [8.003, 7.577, 6.594], [0.567, 2.962, 7.158], [3.082, 6.84, 7.69], [0.929, 2.366, 10.236], [7.867, 2.301, 6.766], [8.279, 9.181, 8.791], [9.19, 0.723, 5.026], [6.716, 6.516, 8.542], [3.444, 5.372, 5.585], [4.472, 10.071, 8.218], [1.948, 3.514, 6.584], [6.492, 0.452, 16.596], [3.946, 10.285, 9.754], [2.856, 9.693, 5.815], [10.476, 7.17, 11.154], [7.58, 2.758, 11.01], [3.474, 5.838, 8.902], [6.71, 8.202, 10.535], [7.918, 3.963, 14.649], [8.104, 3.951, 8.786], [0.556, 2.949, 8.777], [3.469, 4.04, 6.534], [1.598, 9.08, 10.817], [7.447, 10.14, 6.561], [9.261, 9.385, 11.161], [9.59, 2.077, 12.822], [3.071, 0.352, 12.072], [2.18, 4.709, 11.397], [0.758, 4.987, 12.146], [3.98, 4.497, 8.04], [5.157, 0.792, 7.393], [2.307, 5.498, 9.964], [6.16, 6.911, 12.761], [7.134, 1.388, 11.658], [7.414, 4.981, 6.498], [7.876, 9.333, 10.315], [7.093, 0.216, 10.57], [4.036, 6.516, 20.878], [2.81, 0.335, 17.962], [7.509, 0.976, 20.868], [3.996, 5.863, 16.528], [8.179, 2.538, 19.886], [5.462, 5.114, 20.49], [5.502, 0.07, 20.392], [2.597, 10.101, 14.56], [7.728, 8.568, 14.11], [3.581, 2.893, 19.308], [2.403, 9.58, 24.986], [0.406, 5.846, 19.706], [2.401, 2.895, 23.461], [6.949, 4.183, 19.688], [5.9, 8.144, 23.466], [0.688, 1.236, 20.847], [4.151, 6.741, 22.98], [5.942, 2.542, 21.198], [9.402, 9.576, 24.991], [7.65, 9.263, 23.174], [2.4, 1.519, 24.933], [0.284, 8.912, 19.165], [6.166, 2.776, 18.049], [4.153, 0.23, 24.558], [1.931, 4.244, 20.058], [6.181, 8.781, 19.621], [2.401, 6.77, 24.936], [0.651, 9.263, 23.17], [0.654, 6.742, 22.979], [2.517, 8.004, 21.186], [0.651, 4.013, 23.168], [5.901, 2.896, 23.461], [7.652, 0.229, 24.559], [2.399, 4.328, 24.987], [7.649, 6.743, 22.98], [3.265, 5.506, 18.985], [4.15, 1.492, 22.977], [7.652, 5.479, 24.559], [0.654, 1.491, 22.975], [9.401, 2.895, 23.46], [9.417, 0.554, 21.238], [5.902, 4.324, 24.99], [6.146, 5.304, 17.987], [4.151, 5.479, 24.561], [7.652, 1.491, 22.976], [9.746, 2.991, 18.546], [0.652, 5.479, 24.558], [9.402, 6.766, 24.933], [6.506, 9.104, 15.879], [4.152, 4.013, 23.172], [2.353, 2.596, 21.388], [9.401, 8.145, 23.465], [0.117, 3.155, 20.398], [4.154, 9.266, 23.169], [9.401, 1.515, 24.929], [8.412, 5.187, 20.88], [2.402, 8.146, 23.463], [4.12, 1.572, 20.814], [0.652, 0.23, 24.557], [6.812, 4.632, 13.657], [7.646, 6.37, 17.222], [7.776, 10.024, 19.397], [5.901, 9.573, 24.995], [5.992, 8.021, 17.667], [9.402, 4.326, 24.988], [2.469, 0.205, 20.57], [4.387, 4.227, 17.9], [4.392, 8.59, 15.927], [2.186, 8.998, 19.508], [5.902, 1.514, 24.928], [7.652, 4.013, 23.171], [5.898, 6.765, 24.936], [4.383, 0.697, 13.368], [8.371, 5.316, 15.489], [0.258, 1.242, 13.584], [1.242, 1.428, 15.936], [8.62, 4.702, 18.245], [0.096, 9.669, 15.926], [2.325, 7.979, 17.528], [8.063, 7.242, 19.08], [5.314, 4.99, 12.254], [5.444, 10.025, 14.12], [0.404, 9.04, 13.153], [9.413, 9.893, 17.992], [7.446, 6.836, 13.927], [1.167, 3.495, 17.998], [9.349, 6.53, 20.212], [9.15, 3.357, 13.735], [3.424, 2.874, 16.729], [0.882, 10.256, 14.504], [3.978, 7.494, 17.236], [7.228, 2.846, 15.591], [6.476, 6.89, 15.508], [9.479, 7.834, 21.33], [4.162, 8.072, 19.189], [2.084, 1.834, 17.388], [8.27, 8.483, 16.763], [5.79, 7.847, 21.267], [8.273, 1.108, 12.781], [8.634, 1.632, 17.415], [0.397, 1.165, 18.689]]}, "structure_after_r2SCAN": {"cell_angstrom": [10.5, 10.5, 30.0], "elements": "Si Si O O O Si O Si Si O O Si O O Si O O O O O O Si O O Si Si Si Si O O O Si O O O O Si O Si O O O O O Si O O O Si O O Si O Si O O Si O O O Si O Si O O O O O Si O Si O Hf O Hf O O O O O O O O O Hf Hf Hf Hf O O O O O O O Hf Hf Hf O O O O O Hf Hf O O O O Hf O Hf O O O Hf O Hf Hf O Hf O O Hf O O O O Hf Hf Hf O Hf O O O O O Hf O Hf O O O Mo O O O O O O O In O O In Mo O Mo O O Mo Mo O O O O Mo O O O O O", "tags": "11010011101110000100101101000010011000100000001101111100010111110011101111111111112121212122211211222122222122221212212212121221212111212111122211111111111111111111111111111", "positions_angstrom": [[10.033, 5.781, 11.857], [5.809, 7.561, 9.348], [6.332, 1.3, 5.005], [3.5, 4.862, 12.362], [5.314, 8.679, 8.213], [4.929, 1.329, 5.859], [5.684, 1.525, 12.341], [7.781, 4.186, 10.321], [2.587, 10.375, 10.596], [9.841, 3.925, 6.732], [6.415, 4.946, 10.601], [7.087, 1.729, 16.897], [2.161, 3.123, 10.922], [1.359, 10.039, 5.252], [8.41, 9.022, 7.199], [3.289, 8.158, 5.432], [5.456, 6.79, 6.228], [9.104, 4.914, 10.9], [3.045, 9.826, 7.445], [9.927, 9.384, 6.77], [4.521, 6.707, 9.835], [8.284, 3.799, 7.194], [1.571, 0.881, 9.871], [4.16, 1.674, 14.558], [10.483, 0.13, 5.897], [0.237, 8.675, 11.563], [7.74, 1.018, 5.78], [6.879, 6.454, 6.923], [4.402, 2.863, 5.939], [0.426, 1.409, 6.767], [10.263, 2.212, 11.336], [3.821, 6.833, 6.211], [3.861, 0.31, 5.169], [2.652, 4.582, 21.706], [9.129, 6.24, 13.13], [8.003, 7.577, 6.594], [0.567, 2.962, 7.158], [3.082, 6.84, 7.69], [0.954, 2.322, 10.213], [7.867, 2.301, 6.766], [8.279, 9.181, 8.791], [9.19, 0.723, 5.026], [6.716, 6.516, 8.542], [3.444, 5.372, 5.585], [4.472, 10.071, 8.218], [1.948, 3.514, 6.584], [6.414, 0.326, 16.442], [3.973, 10.27, 9.753], [2.856, 9.693, 5.815], [10.538, 7.136, 11.162], [7.598, 2.746, 11.023], [3.481, 5.841, 8.903], [6.714, 8.196, 10.545], [8.057, 3.804, 14.666], [8.104, 3.951, 8.786], [0.556, 2.949, 8.777], [3.469, 4.04, 6.534], [1.629, 9.082, 10.812], [7.447, 10.14, 6.561], [9.289, 9.325, 11.159], [9.673, 1.942, 12.836], [3.116, 0.394, 12.049], [2.252, 4.665, 11.392], [0.892, 4.997, 12.221], [3.98, 4.497, 8.04], [5.157, 0.792, 7.393], [2.326, 5.485, 9.97], [6.228, 6.818, 12.861], [7.166, 1.366, 11.676], [7.414, 4.981, 6.498], [7.897, 9.315, 10.326], [7.134, 0.212, 10.566], [3.957, 5.904, 21.042], [3.137, 0.335, 17.989], [7.382, 0.556, 21.004], [3.995, 5.802, 16.868], [8.06, 2.139, 19.966], [5.315, 4.504, 20.122], [5.396, -0.466, 20.564], [2.781, 9.88, 14.425], [7.842, 8.426, 14.222], [3.501, 2.518, 19.37], [2.31, 8.938, 25.152], [0.405, 5.31, 19.965], [2.308, 2.254, 23.627], [7.136, 3.892, 19.515], [5.808, 7.502, 23.632], [0.584, 0.657, 20.992], [4.058, 6.099, 23.146], [5.755, 1.919, 21.448], [9.31, 8.934, 25.157], [7.558, 8.621, 23.34], [2.308, 0.877, 25.099], [0.126, 7.912, 19.297], [6.253, 2.569, 18.04], [4.06, -0.412, 24.724], [1.849, 3.697, 20.258], [6.089, 8.317, 19.801], [2.309, 6.128, 25.102], [0.559, 8.621, 23.337], [0.561, 6.1, 23.146], [2.45, 7.306, 21.302], [0.558, 3.371, 23.334], [5.808, 2.254, 23.627], [7.56, -0.413, 24.725], [2.306, 3.686, 25.153], [7.557, 6.101, 23.146], [2.975, 5.12, 19.211], [4.057, 0.85, 23.143], [7.559, 4.837, 24.726], [0.561, 0.849, 23.141], [9.309, 2.253, 23.626], [9.265, 0.127, 21.404], [5.81, 3.682, 25.156], [6.317, 5.142, 17.913], [4.058, 4.838, 24.728], [7.56, 0.849, 23.142], [9.732, 2.344, 18.646], [0.559, 4.837, 24.724], [9.309, 6.124, 25.1], [6.543, 8.956, 15.902], [4.059, 3.372, 23.339], [2.278, 1.959, 21.515], [9.309, 7.503, 23.631], [0.061, 2.552, 20.511], [4.062, 8.624, 23.335], [9.309, 0.873, 25.095], [8.355, 4.931, 20.865], [2.31, 7.504, 23.63], [4.029, 1.055, 20.918], [0.56, -0.412, 24.723], [6.931, 4.526, 13.736], [7.864, 6.062, 17.182], [7.676, 9.597, 19.568], [5.808, 8.932, 25.161], [5.865, 8.128, 17.726], [9.309, 3.684, 25.154], [2.322, -0.434, 20.55], [4.447, 4.185, 18.236], [4.502, 8.354, 15.76], [2.04, 8.29, 19.683], [5.81, 0.872, 25.094], [7.559, 3.372, 23.337], [5.806, 6.123, 25.102], [4.449, 0.517, 13.39], [8.597, 5.121, 15.493], [0.3, 1.13, 13.664], [1.627, 1.223, 15.906], [8.757, 4.23, 18.245], [0.317, 9.439, 15.878], [2.364, 8.068, 17.521], [8.098, 6.858, 19.09], [5.461, 4.873, 12.332], [5.534, 9.8, 14.005], [0.467, 8.995, 13.147], [9.365, 9.321, 18.288], [7.544, 6.705, 13.99], [1.16, 2.885, 18.132], [9.416, 6.234, 20.28], [9.261, 3.252, 13.71], [3.728, 2.93, 16.747], [1.059, 10.16, 14.538], [4.021, 7.513, 17.246], [7.359, 2.68, 15.58], [6.615, 6.672, 15.608], [9.348, 7.438, 21.521], [4.098, 7.638, 19.278], [2.508, 1.782, 17.333], [8.299, 8.207, 16.838], [5.693, 7.195, 21.356], [8.315, 1.04, 12.774], [8.577, 1.274, 17.398], [0.046, 0.391, 18.956]]}, "run_times": ["melt and quench of 2 cells with the learned potential PET-MAD, 64 runs (173 atoms): 3,303 to 6,552 s each on 4 vCPUs (AMD EPYC).", "r²SCAN relaxation, 128 runs (173 atoms): 122 to 1,024 s each on 16 vCPUs (AMD EPYC, Intel Xeon).", "HSE06 single point, 3 runs (173 atoms): 577 to 1,211 s each on 16 vCPUs (AMD EPYC, Intel Xeon)."]}